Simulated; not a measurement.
{"formula": "TlFeW2O8", "space_group": "P-3m1", "property": "relaxed structure and formation energy", "method": {"name": "r²SCAN+U (U = 2.5 eV on Fe and 3 eV on W)", "program": "dft", "known_error": "On oxides and halides with a U in our tests, it missed measured formation enthalpies by 0.03 eV per atom and volumes by 1% on average. Its competing phases and elements may have used any of our builds. Put on one zero, their energies agreed within 0.13 meV per atom in nine of ten, but about one magnetic run in fifty ended in another state."}, "notes": ["The values with spin–orbit coupling rest on a further run, with no atom moved and the spins started along c. All the others leave it out.", "The hull is built from a list of measured and predicted phases of these elements, in the same method. Most of those were relaxed by a learned potential and then loosely by DFT, which in a few left the potential's cell as it was.", "The energies of the metals with a U, and of O₂, F₂ and Cl₂, each have a shift that is fitted to measured formation enthalpies.", "A label such as O1 counts that element's sites, in the structure's order.", "The formation energy is relative to hcp Tl, Fe's fitted energy, W's fitted energy and O₂'s fitted energy.", "Our list of phases has no other structure of this formula, so none was compared.", "Its gap is called direct or indirect in the zone of the magnetic cell, which is twice as large as the crystal's primitive cell and folds its bands.", "The formation energy isn't corrected for spin–orbit coupling.", "In our tests on oxides, the gap in r²SCAN with a U missed measured ones by 0.5 eV on average, and was about as often too wide as too narrow.", "r²SCAN+U can choose the wrong magnetic order, or give one to a crystal that really has none."], "values": {"formation_energy_eV_per_atom": -1.931, "energy_above_hull_meV_per_atom": 45, "band_gap_eV": 2.95, "gap_is_direct": false, "least_direct_gap_eV": 3.0, "density_g_per_cm3": 6.01, "volume_Å3_per_atom": 17.4, "magnetic_order": "antiferromagnetic", "kind_of_order_is_decided_in_this_method": true, "net_moment_μB_per_formula_unit": 0.0, "band_gap_with_spin_orbit_eV": 2.92, "dimensions_of_bonding": 3, "is_polar": false, "nearest_neighbours_Å": {"W–O": 1.74, "Fe–O": 2.0, "Tl–O": 2.97}, "neighbours": {"Tl": "12 O (6 at 2.97 and 6 at 3.31 Å)", "Fe": "6 O at 2.00 Å [FeO₆ octahedron]", "W": "4 O (1 at 1.74 and 3 at 1.79 Å) [WO₄ tetrahedron]", "O1": "1 W at 1.74 Å and 3 Tl at 3.31 Å", "O2": "1 W at 1.79 Å, 1 Fe at 2.00 Å (W–O–Fe 162°) and 1 Tl at 2.97 Å"}, "shortest_distances_of_other_pairs_Å": {"Tl–Fe": 3.67, "Fe–W": 3.74, "Tl–W": 3.83}, "lowest_mixture_of_other_formulas": [{"formula": "Tl2W4O13", "space_group": "P1", "share_of_atoms": 0.792, "formation_energy_eV_per_atom": -2.048, "structure_is_by_analogy": true}, {"formula": "Fe2O3", "space_group": "R-3c", "share_of_atoms": 0.208, "formation_energy_eV_per_atom": -1.703, "structure_is_from": "the Materials Project"}], "energy_above_that_mixture_meV_per_atom": 45}, "structure": {"cell": {"a": 5.728, "c": 7.349}, "sites": [["Tl", "1a", 0, 0, 0], ["Fe", "1b", 0, 0, 0.5], ["W", "2d", "1/3", "2/3", 0.2626], ["O", "2d", "1/3", "2/3", 0.0257], ["O", "6i", 0.1621, 0.8379, 0.3392]], "relaxed_in": "r²SCAN+U (U = 2.5 eV on Fe and 3 eV on W)", "before_relaxation": {"source": "a calculated one from the Open Quantum Materials Database", "space_group": "P-3m1", "cell": {"a": 5.707, "c": 7.111}, "sites": [["Tl", "1a", 0, 0, 0], ["Fe", "1b", 0, 0, 0.5], ["W", "2d", "1/3", "2/3", 0.253], ["O", "2d", "1/3", "2/3", 0.005], ["O", "6i", 0.1612, 0.8388, 0.3351]]}}, "notes_on_the_results": {"notes": ["DFT reaches this structure both by itself and after a learned potential has taken the relaxation's first steps. No distortion of lower symmetry was looked for, except any that an order of spins or orbitals brings, so the crystal may be unstable against one.", "Through its 12 O, Tl shares faces with 2 Fe, and edges with 6 Tl and 6 W. Through its 6 O, Fe shares faces with 2 Tl, and corners with 6 W. Through its 4 O, W shares edges with 3 Tl, and corners with 3 Fe.", "Occupations of the d shells' natural orbitals, out of 1 for each spin, with U = 2.5 eV on Fe and 3 eV on W: Fe, majority 0.99 × 5 and minority 0.22, 0.21, 0.09 × 3; W, 0.38 × 3, 0.36, 0.35 in both spins."]}, "run_times": {"relaxation_and_ground_state": ["The learned potential PET-OMat, first guess at the structure, which DFT may not use (12 atoms): 8 s on 4 vCPUs (AMD EPYC).", "r²SCAN+U single point, 7 runs (spin-polarised): from 6 s (12 atoms, 4×4×4 k-mesh) to 25 s (24 atoms, 24 k-points, light settings) on 4 vCPUs, summing to 88 s.", "r²SCAN+U single point (24 atoms, 32 k-points, spin-polarised, light settings): 11 s on 16 vCPUs (Intel Xeon).", "r²SCAN+U relaxation, 2 runs (12 atoms, spin-polarised): 18 s (36 k-points, 5 steps) and 27 s (48 k-points, 8 steps) on 4 vCPUs (Intel Xeon).", "r²SCAN+U relaxation, 3 runs (spin-polarised, 2 steps): from 6 s (12 atoms, 288 k-points) to 15 s (24 atoms, 144 k-points) on 16 vCPUs, summing to 32 s.", "r²SCAN+U single point (12 atoms, 48 k-points, light settings): 9 s on 4 vCPUs (Intel Xeon).", "r²SCAN+U single point with band energies, 3 runs (24 atoms, spin-polarised): from 17 s (24 k-points, bands at 12 k-points) to 41 s (144 k-points, bands at 56 k-points) on 16 vCPUs, summing to 87 s.", "r²SCAN+U+SOC single point with band energies (24 atoms, 24 k-points, bands at 12 k-points): 20 s on 16 vCPUs (AMD EPYC).", "Together these used 50 vCPU-minutes."]}}